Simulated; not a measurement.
{"formula": "Sn6GeF16", "space_group": "C2/c", "property": "spin–orbit splittings at the band edges", "method": {"name": "r²SCAN with spin–orbit coupling", "program": "dft", "known_error": "In our tests on 11 semiconductors with no atom heavier than tellurium, r²SCAN's split-off energies were typically 5% under the measured ones (in Carrier and Wei, arXiv:cond-mat/0403409), while its gaps are usually too narrow, and its spin splittings have had only one test against measurement (Sakano et al., arXiv:1205.3005)."}, "notes": ["The bands, and so the gap, were made self-consistent with spin–orbit coupling, with no atom moved.", "The crystal has an inversion, which with time reversal keeps every level twofold, so no band's spins are split.", "Coordinates of k are in the reciprocal axes of the conventional cell.", "The remaining notes are on the crystal's structure and ground state.", "The gap of a halide in r²SCAN+rVV10 is typically 25 to 35% too narrow, by our tests."], "values": {"r²SCAN_gap_without_the_coupling_eV": 4.04, "r²SCAN_gap_with_the_coupling_eV": 4.03, "valence_top_at": "near k = (0.98, 0.4, 0)", "conduction_bottom_at": "near k = (0.98, 0.4, 0)", "valence_spin_splitting_meV": 0, "valence_spin_splitting_coefficient_α_eV_Å": 0, "conduction_spin_splitting_meV": 0, "conduction_spin_splitting_coefficient_α_eV_Å": 0}, "structure": {"cell": {"a": 17.626, "b": 7.593, "c": 10.849, "beta": 91.09}, "sites": [["Sn", "8f", 0.0682, 0.166, 0.3933], ["Sn", "8f", 0.1414, 0.3946, 0.0285], ["Sn", "8f", 0.2082, 0.0908, 0.6791], ["Ge", "4e", 0, 0.6727, 0.25], ["F", "8f", 0.0424, 0.3287, 0.5997], ["F", "8f", 0.0659, 0.1591, 0.8004], ["F", "8f", 0.0666, 0.4935, 0.7988], ["F", "8f", 0.1308, 0.0031, 0.5095], ["F", "8f", 0.1487, 0.1372, 0.2506], ["F", "8f", 0.1583, 0.3413, 0.4528], ["F", "8f", 0.2198, 0.4924, 0.1567], ["F", "8f", 0.2336, 0.368, 0.904]], "relaxed_in": "r²SCAN+rVV10", "starting_structure": "a guess, made by putting other elements into another crystal's structure, and relaxing or resizing it with learned potentials"}, "ground_state": {"method": "r²SCAN+rVV10", "program": "dft", "energy_above_hull_meV_per_atom": 0, "magnetic_order": "none"}, "notes_on_the_results": {"notes": ["Without the coupling, neither edge is a threefold level that lies clear of the other bands, so no split-off energy is given."]}, "run_times": {"this_property": ["r²SCAN single point, 2 runs (46 atoms): 7 s (18 k-points) and 15 s (64 k-points) on 16 vCPUs (AMD EPYC).", "r²SCAN single point with band energies, 2 runs (46 atoms, 18 k-points): 20 s (bands at 50 k-points) and 25 s (bands at 12 k-points) on 16 vCPUs.", "r²SCAN+SOC single point with band energies (46 atoms, 18 k-points, with a search for the band edges over many further k-points): 61 s on 16 vCPUs (AMD EPYC).", "Together these used 34 vCPU-minutes."]}}